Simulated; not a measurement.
{"formula": "La2Mg4CuAg", "space_group": "Amm2", "property": "plasma frequency and Fermi velocity", "method": {"name": "r²SCAN", "program": "The DFT code and BoltzTraP2 26.3.1", "known_error": "In our tests on 28 metals, its plasma frequencies missed the measured ones by 13% in the median and were mostly too high, most of all in the magnets Fe and FeSn, at 1.7 and 2.6 times the measured."}, "notes": ["BoltzTraP2 interpolated the bands from 460 irreducible k-points. The sums over the Fermi surface are at 300 K, without spin–orbit coupling. The plasma frequency is Drude's, unscreened. All electrons are taken to have one mean free path λ, which isn't calculated. Correlations that make electrons heavier are left out."], "structure": {"cell": {"a": 8.162, "b": 4.594, "c": 10.422}, "sites": [["La", "2a", 0, 0, 0], ["La", "2b", 0.5, 0, 0.1112], ["Mg", "4c", 0.1887, 0, 0.7065], ["Mg", "4c", 0.2989, 0, 0.4026], ["Cu", "2a", 0, 0, 0.285], ["Ag", "2b", 0.5, 0, 0.8233]], "relaxed_in": "r²SCAN", "starting_structure": "a calculated one from the Open Quantum Materials Database"}, "values": {"plasma_frequency_eV": 3.33, "rms_fermi_velocity_1e5_m_per_s": 4.28, "resistivity_times_mean_free_path_1e-16_ohm_m2": 20.0, "lowest_plasma_frequency_eV": 3.06, "highest_plasma_frequency_eV": 3.77, "resistivity_times_mean_free_path_along_best_axis_1e-16_ohm_m2": 16.2, "resistivity_times_mean_free_path_along_worst_axis_1e-16_ohm_m2": 23.3}, "ground_state": {"method": "r²SCAN", "program": "dft", "energy_above_hull_meV_per_atom": 4, "magnetic_order": "none"}, "notes_on_the_results": {"notes": ["The plasma frequency is 3.77 eV along b, 3.12 along c and 3.06 along a, with a root mean square of 3.33. On their own k-mesh, these sums have 0.57 states per eV and atom at the Fermi level.", "The resistivity times λ is 16.2 × 10⁻¹⁶ Ω m² along b, 22.2 along c and 23.3 along a, with a harmonic mean of 20.0."]}, "run_times": {"this_property": ["r²SCAN single point with band energies (8 atoms, 240 k-points, bands at 75 k-points): 27 s on 4 vCPUs (AMD EPYC).", "r²SCAN single point with band energies, 4 runs (8 atoms, 240 k-points): from 17 s (bands at 193 k-points) to 24 s (bands at 320 k-points) on 16 vCPUs (AMD EPYC), summing to 85 s.", "BoltzTraP2, band interpolation and Boltzmann transport, 3 runs (8 atoms, 5 bands): from 3 s (75 irreducible k-points) to 6 s (460 irreducible k-points) on 4 vCPUs (AMD EPYC), summing to 13 s.", "Together these used 25 vCPU-minutes."]}}